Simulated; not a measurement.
{"formula": "Li2SrTa2O7", "space_group": "I4/mmm", "property": "Bader charges", "method": {"name": "r²SCAN, with Bader's analysis of the density", "program": "our DFT code", "known_error": "In our tests on over 100 crystals, our DFT code's and VASP's mean charges of an element differed by 0.01 e in the median, and by about 0.3 e at most, in perchlorates, where our DFT code's match a calculation with all the electrons."}, "notes": ["Sites are numbered by element in the order of the structure's list, and are given only where an element's atoms differ by 0.05 e or more.", "A Bader charge is not an oxidation state: in a salt it's usually smaller, and in an alloy it also counts how the atoms share the space.", "Our own script averages the atoms' charges, and gives any maximum of the density on a bond between two like atoms of a non-metal or metalloid to those atoms.", "The values leave out spin–orbit coupling.", "The remaining notes are on the crystal's structure and ground state.", "The gap in r²SCAN is typically 20 to 30% too narrow, by our tests."], "values": {"mean_charges_e": {"Li": 0.91, "Sr": 1.64, "Ta": 3.03, "O": -1.36}, "charges_of_unlike_sites_e": {"O1": -1.4, "O2": -1.38, "O3": -1.33}, "mean_basin_volumes_Å3": {"Li": 3.2, "Sr": 15.5, "Ta": 8.9, "O": 14.6}}, "structure": {"cell": {"a": 3.948, "c": 18.17}, "sites": [["Li", "4d", 0, 0.5, 0.25], ["Sr", "2a", 0, 0, 0], ["Ta", "4e", 0, 0, 0.3846], ["O", "2b", 0, 0, 0.5], ["O", "4e", 0, 0, 0.2816], ["O", "8g", 0, 0.5, 0.1047]], "relaxed_in": "r²SCAN", "starting_structure": "a calculated one from the Materials Project"}, "ground_state": {"method": "r²SCAN", "program": "our DFT code", "energy_above_hull_meV_per_atom": 0, "magnetic_order": "none"}, "run_times": {"this_property": ["Our DFT code, r²SCAN single point with Bader charges (12 atoms, 256 k-points): 8 s on 4 vCPUs (AMD EPYC)."]}}